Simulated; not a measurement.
{"formula": "BeF2", "space_group": "P6_222", "property": "orbital make-up of the electronic states", "method": {"name": "r²SCAN, with Löwdin's projections of the states", "program": "our DFT code", "known_error": "In our tests on 61 crystals, our DFT code and VASP agreed within 0.05 eV on a centre and 1 point on a share nine times in ten, but another choice of orbitals often changes a share by 10 to 60% of itself, and typically moves a centre by 0.1 eV, or by 0.3 for an early metal's d and 0.7 for a metal's p."}, "notes": ["Our DFT code projects the states on free atoms' orbitals, made orthogonal by Löwdin's method, and our own script averages over energy, so counts and shares are approximate.", "A shell's centre is the mean energy of the middle 80% of its filled states, over all its element's atoms, and its marks are the means around their 10% and 90% points. Its count includes its share of the bonds, so a formally empty shell has one too.", "What a shell has below the lowest energy that is counted, as in the 2s bands of N, O and F, is left out, so its count can be short.", "Energies are from the valence-band top, and states are counted down to −12 eV. A shell may have gaps between its marks, so its centre is a mean and needn't be a level. Weight in a distant band can pull a mark far out, and the centre too.", "The shares of the highest filled and the lowest empty state are means over any states that are degenerate with them. Those within 0.3 eV can differ, since a flatter band nearby can outweigh that state.", "The remaining notes are on the crystal's structure and ground state.", "A real form can lie above another if it is made at high pressure or temperature. DFT can also misrank two forms, as r²SCAN puts rutile above anatase, and hcp Co above bcc.", "The gap of a halide in r²SCAN is typically 25 to 35% too narrow, by our tests."], "caution": "Some of these results are doubtful; see the notes after them.", "structure": {"cell": {"a": 4.862, "c": 5.33}, "sites": [["Be", "3c", 0.5, 0, 0], ["F", "6j", 0.2093, 0.4186, 0.5]], "relaxed_in": "r²SCAN", "starting_structure": "a calculated one from the Materials Project"}, "values": {"filled_shells": {"F 2p": {"electrons_per_atom": 5.6, "centre_eV": -1.74, "lower_mark_eV": -4.2, "upper_mark_eV": -0.3}}, "shares_within_0.3_eV_of_the_valence_band_top_percent": {"F 2p": 99, "the rest": 1}, "shares_within_0.3_eV_of_the_conduction_band_bottom_percent": {"F 2p": 1, "the rest": 99}, "shares_of_the_highest_filled_state_percent": {"F 2p": 100}, "shares_of_the_lowest_empty_state_percent": {"the rest": 100}}, "ground_state": {"method": "r²SCAN", "program": "our DFT code", "energy_above_hull_meV_per_atom": 10, "magnetic_order": "none"}, "notes_on_the_results": {"notes": ["The rest of the states lies in shells that aren't named, such as most elements' outer s, or in no orbital, as between the atoms. At the conduction-band bottom it is so large that the named shells are a poor description.", "The remaining notes are on the crystal's structure and ground state.", "The crystal lies 10 meV per atom above another structure of this formula, a measured one (COD 4324085) in space group P3_121."]}, "run_times": {"this_property": ["Our DFT code, r²SCAN single point with density of states (9 atoms, 180 k-points, 1,859-point k-mesh for the density of states): 13 s on 4 vCPUs (AMD EPYC)."]}}